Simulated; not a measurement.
{"formula": "NaUI6", "space_group": "C2", "property": "altermagnetism and spin splitting", "method": {"name": "r²SCAN+U (U = 1 eV on uranium)", "program": "dft", "known_error": "Its classing of a given order agreed with a second analysis for all 137 antiferromagnets in our tests, so it is as sure as the calculated order and structure."}, "notes": ["In the calculated order, spins are opposed in all of the U–U pairs at 7.64 Å and in none at 7.67 Å. The real crystal's pattern can be another.", "The values leave out spin–orbit coupling.", "The remaining notes are on the crystal's structure and ground state.", "The moments on uranium are the spins alone, without the orbital moment, which opposes the spin and is usually as large or larger. The real moments on uranium, and their order, may be quite different, or they may vanish.", "In our tests on UO₂, CeO₂ and CeF₃, the gap in r²SCAN+U was about 1 to 3 eV too narrow (against the measured gaps in Chen and Kaltsoyannis, J. Phys. Chem. C 126, 11426, 2022; Lukens et al., Chemical Science, 2023; and Itoh et al., Journal of Luminescence, 2009).", "r²SCAN+U can choose the wrong magnetic order, or give one to a crystal that really has none."], "caution": "The crystal's structure or ground state is in some doubt; see the notes after the results.", "structure": {"cell": {"a": 7.672, "b": 13.221, "c": 7.646, "beta": 110.25}, "sites": [["Na", "2a", 0, 0, 0], ["U", "2b", 0, 0.168, 0.5], ["I", "4c", 0.2339, 0.3234, 0.7419], ["I", "4c", 0.2388, 0.0097, 0.737], ["I", "4c", 0.2411, 0.1693, 0.2736]], "relaxed_in": "r²SCAN+U (U = 1 eV on uranium)", "starting_structure": "a calculated one, made by putting other elements into a structure from the Materials Project or the Crystallography Open Database and relaxing it with the learned potential PET-OMat"}, "values": {"is_altermagnet": false, "largest_spin_moment_within_a_sphere_μB": 1.56}, "ground_state": {"method": "r²SCAN+U", "program": "dft", "energy_above_hull_meV_per_atom": 35, "magnetic_order": "antiferromagnetic"}, "notes_on_the_results": {"notes": ["It isn't an altermagnet, since a translation takes one spin's atoms to the other's, which makes the two spins' bands the same at every k-point. None of the orders that were searched is one.", "The remaining notes are on the crystal's structure and ground state.", "Another structure of this formula, one built by analogy with a form of BaUI₆, in space group C2/c, lies 17 meV per atom below the crystal."]}}